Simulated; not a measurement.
{"formula": "CaCd2NpO6", "space_group": "R3", "property": "relaxed structure and formation energy", "method": {"name": "r²SCAN", "program": "dft", "known_error": "On compounds of Pa to Cm in our tests, with or without rVV10, it missed over 50 measured formation enthalpies by 0.07 to 0.08 eV per atom and 147 volumes by 2.2% on average."}, "notes": ["A learned potential took the relaxation's first steps, and DFT finished it. No distortion of lower symmetry was looked for, except any that an order of spins or orbitals brings, so the crystal may be unstable against one.", "The values with spin–orbit coupling rest on a further run, with no atom moved and the spins started along c. All the others leave it out. With Pa to Cm we haven't tested the coupling's effect on the formation energy against measurement, and it can differ much between functionals and between programs.", "The hull is built from a list of measured and predicted phases of these elements, in the same method. Most of those were relaxed by a learned potential and then loosely by DFT, which in a few left the potential's cell as it was.", "In our tests the cohesive energies of Th to Cm missed by up to 1 eV per atom.", "A label such as Cd1 counts that element's sites, in the structure's order.", "The formation energy is relative to fcc Ca, hcp Cd, α-Np and O₂ molecules.", "Our list of phases has no other structure of this formula, so none was compared.", "A partly filled 5f shell has several states in r²SCAN, and a calculation can end in one that is up to 0.1 eV per atom above the lowest, with another gap and another ranking of the magnetic orders.", "The moments on neptunium are the spins alone, without the orbital moment, which opposes the spin and is usually as large or larger. The real moments on neptunium, and their order, may be quite different, or they may vanish.", "Neptunium has no stable isotope, so this crystal is radioactive.", "With spin–orbit coupling a gap in r²SCAN is usually too narrow, so it needn't be nearer the real one than the gap without.", "r²SCAN can choose the wrong magnetic order, or give one to a crystal that really has none."], "caution": "Some of these results are doubtful; see the notes after them.", "structure": {"cell": {"a": 5.694, "c": 15.098}, "sites": [["Ca", "3a", 0, 0, 0], ["Cd", "3a", 0, 0, 0.2144], ["Cd", "3a", 0, 0, 0.7215], ["Np", "3a", 0, 0, 0.5072], ["O", "9b", 0.0138, 0.7234, 0.5931], ["O", "9b", 0.0398, 0.3391, 0.1017]], "relaxed_in": "r²SCAN", "before_relaxation": {"source": "a calculated one from the Alexandria database", "space_group": "R3", "cell": {"a": 5.751, "c": 15.326}, "sites": [["Ca", "3a", 0, 0, 0], ["Cd", "3a", 0, 0, 0.2142], ["Cd", "3a", 0, 0, 0.7214], ["Np", "3a", 0, 0, 0.5073], ["O", "9b", 0.0164, 0.7247, 0.5923], ["O", "9b", 0.0423, 0.3415, 0.1014]]}}, "values": {"formation_energy_eV_per_atom": -2.423, "energy_above_hull_meV_per_atom": 31, "cohesive_energy_eV_per_atom": 4.99, "band_gap_eV": 2.13, "gap_is_direct": false, "least_direct_gap_eV": 2.14, "density_g_per_cm3": 7.03, "volume_Å3_per_atom": 14.13, "magnetic_order": "ferromagnetic", "kind_of_order_is_decided_in_this_method": false, "net_moment_μB_per_formula_unit": 1.0, "formation_energy_with_spin_orbit_eV_per_atom": -2.452, "band_gap_with_spin_orbit_eV": 1.87, "dimensions_of_bonding": 3, "is_polar": true, "nearest_neighbours_Å": {"Np–O": 2.07, "Cd–O": 2.22, "Ca–O": 2.29}, "neighbours": {"Ca": "6 O (3 at 2.29 and 3 at 2.39 Å) [CaO₆ octahedron, angles 83 to 98°]", "Cd1": "6 O (3 at 2.22 and 3 at 2.50 Å) [CdO₆ octahedron, uneven bonds, angles 75 to 111°]", "Cd2": "6 O (3 at 2.22 and 3 at 2.52 Å) [CdO₆ octahedron, uneven bonds, angles 67 to 110°]", "Np": "6 O (3 at 2.07 and 3 at 2.08 Å) [NpO₆ octahedron, angles 85 to 95°]", "O1": "1 Np at 2.07 Å, 2 Cd at 2.22 and 2.52 Å and 1 Ca at 2.29 Å", "O2": "1 Np at 2.08 Å, 2 Cd at 2.22 and 2.50 Å and 1 Ca at 2.39 Å"}, "shortest_distances_of_other_pairs_Å": {"Cd–Np": 3.24, "Ca–Cd": 3.24}, "lowest_mixture_of_other_formulas": [{"formula": "CaNpO4", "space_group": "P2_1/c", "share_of_atoms": 0.6, "formation_energy_eV_per_atom": -3.252, "structure_is_from": "Alexandria"}, {"formula": "CdO", "space_group": "Fm-3m", "share_of_atoms": 0.4, "formation_energy_eV_per_atom": -1.257, "structure_is_from": "the Materials Project"}], "energy_above_that_mixture_meV_per_atom": 31}, "notes_on_the_results": {"notes": ["The lowest orders that were compared lie within 1 meV per magnetic atom of each other, so in this method the crystal would order only below about 10 K, if at all, unless other pairs of spins couple more strongly.", "Through its 6 O, Ca shares a face with 1 Cd, edges with 3 Cd, and corners with 3 Cd and 6 Np. Through its 6 O, Cd1 shares a face with 1 Ca, edges with 3 Np, and corners with 3 Ca and 6 Cd (Cd–O–Cd 119 to 125°). Through its 6 O, Cd2 shares a face with 1 Np, edges with 3 Ca, and corners with 6 Cd (Cd–O–Cd 119 to 125°) and 3 Np. Through its 6 O, Np shares a face with 1 Cd, edges with 3 Cd, and corners with 6 Ca and 3 Cd.", "The magnetic order is undecided, since the lowest states are too close to rank with confidence.", "The band gap is indirect, from a point near k = (0.36, 0.33, 0.11) to a point near k = (0, 0, 0.99). Both edges of the gap belong to the majority spin. The least direct gap within one spin lies at a point near k = (0, 0, 0.89). r²SCAN puts the filled 5f levels of neptunium too high and the empty ones too low, so the real gap may be much wider than r²SCAN's, as it was by 1.5 to 2 eV in our tests of three dioxides. Here k is in the reciprocal axes of the conventional cell."]}, "run_times": {"relaxation_and_ground_state": ["The learned potential PET-OMat, first guess at the structure, which DFT may not use (10 atoms): 8 s on 4 vCPUs (AMD EPYC).", "r²SCAN single point, 5 runs: from 3 s (10 atoms, 50 k-points, light settings) to 16 s (10 atoms, 4×4×4 k-mesh, spin-polarised, light settings) on 4 vCPUs, summing to 62 s.", "r²SCAN single point, 11 runs (spin-polarised): from 7 s (20 atoms, 25 k-points, light settings) to 91 s (20 atoms, 196 k-points) on 16 vCPUs, summing to 6.2 min.", "r²SCAN relaxation (10 atoms, 4×4×4 k-mesh, spin-polarised, 6 steps): 70 s on 4 vCPUs (Intel Xeon).", "r²SCAN single point with band energies, 2 runs (10 atoms, 392 k-points, spin-polarised): 25 s (bands at 92 k-points) and 44 s (bands at 31 k-points) on 16 vCPUs.", "r²SCAN single point with band energies (10 atoms, 50 k-points, bands at 16 k-points, spin-polarised): 26 s on 4 vCPUs (Intel Xeon).", "r²SCAN+SOC single point with band energies, 2 runs (10 atoms, 50 k-points): 38 s (bands at 16 k-points) and 99 s (with a search for the band edges over many further k-points) on 16 vCPUs.", "Together these used 2.8 vCPU-hours."]}}